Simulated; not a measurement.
{"formula": "La3SbS2", "space_group": "Immm", "property": "orbital make-up of the electronic states", "method": {"name": "r²SCAN+rVV10, with Löwdin's projections of the states", "program": "our DFT code", "known_error": "In our tests on 61 crystals, our DFT code and VASP agreed within 0.05 eV on a centre and 1 point on a share nine times in ten, but another choice of orbitals often changes a share by 10 to 60% of itself, and typically moves a centre by 0.1 eV, or by 0.3 for an early metal's d and 0.7 for a metal's p."}, "notes": ["Our DFT code projects the states on free atoms' orbitals, made orthogonal by Löwdin's method, and our own script averages over energy, so counts and shares are approximate.", "A shell's centre is the mean energy of the middle 80% of its filled states, over all its element's atoms, and its marks are the means around their 10% and 90% points. Its count includes its share of the bonds, so a formally empty shell has one too.", "Energies are from the Fermi level, and states are counted down to −12 eV, or −17 for La 5d, Sb 5s, Sb 5p and S 3p. A shell may have gaps between its marks, so its centre is a mean and needn't be a level. Weight in a distant band can pull a mark far out, and the centre too.", "Densities of states are of both spins, and are converged to about 5%, except beside narrow peaks and in dips. Those at the Fermi level are averaged over about 0.1 eV, so beside a steep edge they take in its tail.", "The rest of the states lies in shells that aren't named, such as most elements' outer s, or in no orbital, as between the atoms. Most metals' empty p shells aren't projected on, so their neighbours' counts and shares take in part of that weight.", "The d shell of La is wide enough to take in part of the neighbours' states, so its weight in the filled states and at the Fermi level can be too high.", "The f shell of La is empty in the free atom, so its count is mixed in from other states, and its weight in the filled states and at the Fermi level depends much on the projection.", "These states are calculated without spin–orbit coupling, which would split Sb 5p."], "values": {"filled_shells": {"La 5d": {"electrons_per_atom": 2.0, "centre_eV": null, "lower_mark_eV": null, "upper_mark_eV": -0.4}, "La 4f": {"electrons_per_atom": 0.2, "centre_eV": -2.26, "lower_mark_eV": -4.7, "upper_mark_eV": -0.2}, "Sb 5s": {"electrons_per_atom": 1.4, "centre_eV": -9.36, "lower_mark_eV": -9.6, "upper_mark_eV": -8.7}, "Sb 5p": {"electrons_per_atom": 3.6, "centre_eV": -2.53, "lower_mark_eV": -3.5, "upper_mark_eV": -1.8}, "S 3p": {"electrons_per_atom": 4.6, "centre_eV": -4.5, "lower_mark_eV": -5.1, "upper_mark_eV": -3.9}}, "states_at_the_fermi_level_per_eV_per_atom": 0.47, "mean_states_per_eV_per_atom_in_ranges_from_the_fermi_level": {"−1.5 to 0 eV": 0.22, "−0.3 to 0 eV": 0.4, "0 to 0.3 eV": 0.6, "0 to 1.5 eV": 1.04}, "shares_at_the_fermi_level_percent": {"La 5d": 71, "La 4f": 16, "Sb 5p": 4, "S 3p": 4, "the rest": 5}, "states_at_the_fermi_level_per_eV_per_atom_of_its_element": {"La 5d": 0.67, "La 4f": 0.15, "Sb 5s": 0.003, "Sb 5p": 0.12, "S 3p": 0.05}}, "structure": {"cell": {"a": 4.31, "b": 6.15, "c": 12.871}, "sites": [["La", "2a", 0, 0, 0], ["La", "4i", 0, 0, 0.3202], ["Sb", "2d", 0.5, 0, 0.5], ["S", "4j", 0.5, 0, 0.1633]], "relaxed_in": "r²SCAN+rVV10", "starting_structure": "a calculated one from the Alexandria database"}, "ground_state": {"method": "r²SCAN+rVV10", "program": "our DFT code", "energy_above_hull_meV_per_atom": 57, "magnetic_order": "none"}, "notes_on_the_results": {"notes": ["Part of La 5d lies far down, among the s bands, which pull its lower mark down to −8.7 eV, and can pull its centre too, which comes out at −3.20 eV, so neither is given as a value.", "Within 1.5 eV of the Fermi level the density of states, per eV and atom and averaged over about 0.1 eV, is highest (3.83) at the upper end of that range. Within 1.5 eV of the Fermi level it is lowest (0.050) at −1.45 eV."]}, "run_times": {"this_property": ["Our DFT code, r²SCAN+rVV10 single point with density of states (6 atoms, 9×9×9 k-mesh, 16×16×16 k-mesh for the density of states): 26 s on 16 vCPUs (AMD EPYC)."]}}